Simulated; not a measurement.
{"fragment": "Co(cyclo[CCHCHCHCH])", "formula": "CoC5H4", "covered_by": "Si*, 16 in the cell, or 13.7 a nm²", "face": "CoSi(100)", "about": "Part of a network of reactions for the thermal atomic layer deposition of CoSi on itself. The slab was cut from the crystal at rev-vdW-DF2's lattice (a = 4.419 Å), and is 7.5 Å thick, with its lowest 50% of atoms held and Co and Si outermost. In rev-vdW-DF2 it had the lowest surface energy, by only 1 to 3%, of 29 endings of 6 low-index faces that aren't polar, each in its smallest cell, at chemical potentials midway between those of the film's equilibria with its two neighbouring solids. In rev-vdW-DF2's tests of this slab with Cl, CO and an adatom, a finer k-mesh than the energies' moved an energy of adsorption by up to 0.008 eV (0.5%), a wider cell (where the site was the same) by 0.005 eV (0.3%), and more held layers by 0.01 eV (0.7%), where the percentages are of those energies' mean size. The clean slab has no moment in rev-vdW-DF2, but r²SCAN+rVV10 has a magnetic state that is 20 meV an atom lower, which isn't used.", "method": "Plane-wave PAW DFT in our DFT code. rev-vdW-DF2 made the structures and vibrations, from starts that learned potentials proposed, and r²SCAN+rVV10, optB88-vdW and RPBE are single points on those structures. optB88-vdW is close kin to rev-vdW-DF2, so their agreement shows little. RPBE has no dispersion, so it binds large fragments too weakly, to the slab and to each other. A star marks what is adsorbed. Energies are electronic, with no zero-point energy unless they say so. PET-MAD ran with D3 dispersion. The slab is Co48Si48, with its lowest 48 atoms held, in a cell of 1.17 nm² by 27.5 Å, with a dipole correction. Its k-mesh is 2×2 shifted for structures and 3×3 for energies, which are extrapolated from a Gaussian smearing of 0.2 eV. Each energy had a search for lower electronic states. rev-vdW-DF2's also tested for a magnet, and the other methods have spin only where it found one. In a bond or a structure the slab's atoms are marked (s) and the layer's (l), and z is from the slab's highest atom under the layer alone. Atoms count as bonded within 1.22 times the sum of their covalent radii plus 0.1 Å, and hollows of different stacking aren't told apart. Wavenumbers are with the slab held still, so by the reduced mass the stretch of a bond to one of its atoms is too low, by up to about half where that atom is much the lighter. The layer is held still too, so the stretch of a heavy atom's bond to one of its light atoms can be several times too low. The layer serves as the surface. Its atoms stay near their places in the lowest arrangement found in which all touch the slab, and none of the slab's moves by over about 1.8 Å. Each energy is taken against that layer alone. Whatever the equation names is added to the whole layer. Whether such a layer would form, or last at a process's temperature, isn't tested here.", "the_layer_alone_in_rev-vdW-DF2": {"copies_by_their_bonds": {"Si to 1 Co and 1 Si": 6, "Si to 2 Co and 1 Si": 3, "Si to 1 Co": 2, "Si to 2 Co and 2 Si": 2, "Si to 1 Si": 2, "Si to 2 Co and 3 Si": 1}, "contacts_of_bonding_length_between_copies": {"Si–Si": 22}}, "known_errors": ["Against 9 binding energies of H, O and small molecules on Ru, Rh and Ir, derived from measurements, the mean absolute error was 0.33 eV (29% of the mean size) in rev-vdW-DF2, 0.49 (43%) in r²SCAN+rVV10, 0.33 (29%) in optB88-vdW and 0.29 (25%) in RPBE. In rev-vdW-DF2, all of them were too strong. RPBE's error is mostly that of NH₃ and two alkanes, which it binds too weakly or not at all. In rev-vdW-DF2, 7 differences between them of over 0.2 eV (0.61 on average) were 25% off, and 100% had the right sign. So rev-vdW-DF2 missed our pass mark (0.2 eV and 25%, with differences under 50% off and 85% right in sign). Trends between faces are barely tested. No measured case had a halogen, a precursor or a large ligand, or was on Mo or a compound.", "In all 26 whole reactions that were checked against tabulated enthalpies (of metal halides, carbonyls and RuO₄), all four methods put the way from the gaseous precursor to the film too far uphill, by a mean 1.6 to 1.9 eV a molecule (47% to 57% of the mean size). Their spread doesn't show this error, and how it's shared among the steps is unknown.", "That check is of clean faces. Among spectators only two values were checked, water's binding among O on Ru and CO's barrier to burning among O on Rh (with 0.44 of a layer, against the measured 0.5), and the mean absolute error was 0.18 eV (20% of the mean size) in rev-vdW-DF2, 0.33 (37%) in r²SCAN+rVV10, 0.18 (21%) in optB88-vdW and 0.27 (30%) in RPBE. These are too few for a pass.", "A lower arrangement may exist. A fragment that is no step's reactant has seldom had such a start.", "Of 161 random states and tops on covered faces, a search twice as long from another seed found one lower by over 0.1 eV for 29 (18%), by 1.12 eV at most, and only a higher one for 25. It found one for 1 of the 2 that had none.", "In 14 random cases with no spin in the narrower cells, VASP's r²SCAN+rVV10 gave the saddles' heights over their two ends within 0.008 eV of this program's on average (1.0% of their mean size), and 0.04 eV at worst."], "search": "The learned potential PET-MAD relaxed 112 starts, and then 96 changes to the lowest. Another learned potential relaxed the lowest again, with more starts. DFT relaxed 4 of the proposed structures.", "reaction": "Co(solid) + 5 CH4(g) → Co(cyclo[CCHCHCHCH])* + 8 H2(g)", "its_energy_eV": {"covered": {"rev-vdW-DF2": 4.66, "r²SCAN+rVV10": 5.44, "optB88-vdW": 4.74, "RPBE": 6.07, "range": "1.41 eV, 27% of their mean size (0.78 eV without RPBE)", "signs": "agree"}, "clean": {"rev-vdW-DF2": 5.13, "r²SCAN+rVV10": 5.93, "optB88-vdW": 5.16, "RPBE": 6.59}}, "rise_from_the_clean_face_eV": {"rev-vdW-DF2": -0.47, "r²SCAN+rVV10": -0.48, "optB88-vdW": -0.42, "RPBE": -0.52, "range": "0.10 eV, 21% of their mean size (0.06 eV without RPBE)", "signs": "agree"}, "in_rev-vdW-DF2": {"bonded": "Co to 3 Si; C to 1 Si", "bonded_on_the_clean_face": "Co to 3 Co and 2 Si; C to 1 Co", "bonds_to_the_slab_Å": {"Co1–Si(l)": [2.22, 2.23, 2.35], "C2–Si(l)": [1.89]}, "own_bonds_Å": {"Co1–C2": 2.1, "Co1–C3": 2.11, "C2–C3": 1.45, "Co1–C5": 2.13, "C3–C5": 1.43, "Co1–C7": 2.11, "C5–C7": 1.43, "Co1–C9": 2.09, "C2–C9": 1.44, "C7–C9": 1.44}, "bader_charge_e": -0.95, "bader_charges_e": {"Co1": -0.06, "C2": -0.73, "C3": -0.11, "C5": -0.09, "C7": -0.1, "C9": -0.11}, "work_function_eV": {"the_layer_alone": 4.54, "with_it": 4.12}, "structure_Å": "Co1 0.00 0.00 2.66; C2 1.58 -0.10 4.04; C3 0.90 1.16 4.17; H4 1.34 2.14 4.00; C5 -0.47 0.92 4.53; H6 -1.23 1.68 4.69; C7 -0.65 -0.49 4.60; H8 -1.57 -1.00 4.88; C9 0.60 -1.12 4.31; H10 0.78 -2.20 4.28; Si(l) -1.62 -1.27 1.81; Si(l) 1.39 -1.30 1.27; Si(l) -0.33 1.55 1.10; Si(l) 2.93 -0.21 2.72"}, "doubts": ["Some of these results are doubtful; see the notes after them."], "notes_on_the_results": {"doubts": ["Co(cyclo[CCHCHCHCH])* moves an atom of the slab or the layer by 0.89 Å, so it doesn't simply lie on the face as that was cut."]}, "run_times": ["a search for a fragment's layers with the learned potential PET-MAD (120 atoms): 4,148 s on 16 vCPUs (AMD EPYC).", "anneals by molecular dynamics, and relaxations with a learned potential, and not DFT (112 atoms): 157 s on one shared H100.", "relaxations with a learned potential, and not DFT, 2 runs (112 to 122 atoms): 2 to 28 s each on one shared H100.", "rev-vdW-DF2 relaxation of a slab in our DFT code, 9 runs (112 to 122 atoms): 84 to 325 s each on 16 vCPUs (AMD EPYC, Intel Xeon).", "rev-vdW-DF2 single point on a slab in our DFT code, with a search for lower electronic states, 4 runs (112 to 122 atoms): 28 to 1,002 s each on 16 vCPUs (AMD EPYC, Intel Xeon).", "a search for a fragment's poses with the learned potential PET-MAD (122 atoms): 1,202 s on 16 vCPUs (AMD EPYC).", "r²SCAN+rVV10 single point on a slab in our DFT code, with a search for lower electronic states, 2 runs (112 to 122 atoms): 271 to 705 s each on 16 vCPUs (AMD EPYC, Intel Xeon).", "optB88-vdW single point on a slab in our DFT code, with a search for lower electronic states, 2 runs (112 to 122 atoms): 52 to 92 s each on 16 vCPUs (AMD EPYC).", "RPBE single point on a slab in our DFT code, with a search for lower electronic states, 2 runs (112 to 122 atoms): 57 to 97 s each on 16 vCPUs (AMD EPYC).", "rev-vdW-DF2 force constants of an adsorbate by finite differences in our DFT code, 2 runs (122 atoms): 701 to 924 s each on 16 vCPUs (Intel Xeon)."]}